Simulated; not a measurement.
{"subject": "A step of wet etching: the Si–O bond of Si(OH)₂F–OSi(OH)₃, attacked in water by OH⁻, with 3 further water molecules", "context": "The cluster is a free molecule that stands for one site of SiO₂, with no lattice to hold it. The etchant is met in TMAH, KOH and ammonia baths. Clusters and etchants are crossed systematically, so this needn't be a workable etch, and one step's rate isn't a film's etch rate.", "cluster_smiles": "O[Si](O)(O)[O:2][Si:1](O)(O)F", "etchant_smiles": "[OH-:3]", "numbered_atoms": "1 is the centre, 2 leaves it, and 3 or an atom like it attacks. Protons on N, O, S and halogens are free to move, so the names are of the starting forms.", "total_charge": -1, "method": {"search": "A learned potential (OrbMol-v2), with a correction for the solvent that we fitted to DFT, searched at random for the complexes, intermediates and saddles, with protons passing directly or by way of the other molecules. It kept only paths on which the named etchant breaks the named bond, though a water may bind the centre too, and which leave the cluster's other bonds whole. So an attack by another of the molecules, on another bond or on a capping group may be faster. Most of that search ran on a quicker network that we taught to copy the potential, which then refined the lowest. All structures are closed shells, so no path by way of radicals, or of the solid's own electrons and holes, was searched.", "structures_and_vibrations": "B3LYP-D4 in PySCF, in a C-PCM continuum of water with SMD's radii (but at least 2 Å for metals), then converged the lowest candidates, followed each saddle downhill to both its ends by relaxations in short steps, and gave the vibrations, by differences of its forces. Its basis is def2-SVP on H to F, and def2-TZVP on heavier atoms without the main groups' f functions, with diffuse functions on N, chalcogens and halogens. Every structure, vibration and energy here is from DFT or beyond. ", "energies": "Final energies are single points by PySCF, in the def2-TZVPD basis with density fitting, in SMD's continuum of water at 25 °C, with SMD18's radii for Br and I and at least 2 Å for each metal. Elements past Kr have def2's scalar-relativistic core potentials, and there is no other relativity, no spin–orbit coupling and no counterpoise correction. The second continuum is C-PCM, with 1.2 times the van der Waals radii (1.32 Å for H, and at least 2.4 Å for metals) and no surface tensions. The values in a vacuum are on the same structures. There most ions with two or more negative charges don't bind their last electrons, which only the basis holds in. CCSD(T) is a composite estimate of its basis limit in a vacuum, with ωB97M-V's solvation energy added: Hartree–Fock in quadruple zeta, MP2's correlation extrapolated from triple and quadruple zeta (both by PySCF), and Psi4's DLPNO-CCSD(T) less its local MP2 in triple zeta, with its normal cut-offs, but for a tight one on pairs and looser ones on triples. The bases are jun-cc-pV(n+d)Z for H, B to F and Al to Cl, cc-pwCVnZ for the d block, and aug-cc-pwCVnZ less its highest diffuse shell for the heavier p block, with core potentials from Cu on. The d block's outer cores and the heavier p block's d shells are correlated, and other cores are frozen. On 14 small reactions of ours, the local approximation was 0.014 eV (0.6% of their mean size) from canonical CCSD(T) on average, and at most 0.04 eV (3%), and bound every complex a little too weakly.", "charges_and_bond_orders": "Charges, Wiberg's bond orders (both in intrinsic atomic orbitals) and frontier levels are ωB97M-V's in SMD. Atoms are numbered by their lines in that point's own structure, and angles are in degrees.", "free_energies": "A free energy adds to each method's energy the zero-point and thermal terms of a rigid rotor and harmonic oscillator, with Grimme's free-rotor entropy for soft modes, at 1 mol/L. Each state is the lowest arrangement that was found for it, with no symmetry number or entropy of conformers, so values are for one bond. Changes of conformer and of hydrogen bonds, the moves of protons away from an intermediate's centre or within the reactants' and products' complexes, and a metal's uptake of water are all taken to be fast.", "barriers_and_rates": "The barrier is the largest rise in free energy along the path, from the separate reactants, their complex, or any intermediate that is reached before that rise's top. B3LYP-D4, with estimated thermal terms, judges which minima off the path are so reached. But where such a minimum seemed deep enough to raise the barrier, and its way in lay within about 30 kJ/mol of that top, ωB97M-V at 25 °C settles it for all methods. Every method's barrier is along the path that is lowest by ωB97M-V, which needn't be its own lowest. Rates are Eyring's, with no tunnelling or recrossing. The continuum is that of pure water at 25 °C at every temperature, which is a rough stand-in for a hot or concentrated bath, and its own entropy is counted in the energy. Bringing molecules together costs a gas's entropy here, so a barrier from the separate reactants probably grows too fast with temperature, by roughly 15 kJ/mol in 100 K, and these rates give no reliable activation energy."}, "known_errors": "These calculations missed their check against measurements, in every method. On 31 measured rates of molecules in water, ωB97M-V's barriers are 13 kJ/mol (17%) off on average, which is over a hundredfold in rate. It orders 49 of 53 clearly different pairs of molecules' rates rightly, but its differences are about as far off as the measured ones are large. Against 19 etch rates of Si, Ge and their compounds, each taken as one site's barrier, it's 27 kJ/mol (30%) off, and orders only 16 of 21 clear pairs rightly, so it doesn't predict selectivities. Its 22 activation energies are 30 kJ/mol (51%) too low on average. No molecule tested an oxidation, fluoride's attack on Si, or any bond of Si or Ge but Si–O, and nothing tested HfO₂, ZrO₂, a low-k film or any III–V compound but AlN. For Si–O bonds, ωB97M-V's barriers are 13 kJ/mol (19%) too high on average for four methylsiloxanes with H₃O⁺ and OH⁻, but 30 (30%) too low against six etch rates of silica. Water's own path also runs in such a bath, so a barrier above water's doesn't mean that this etchant slows the step. In our own tests, three new searches in place of the one, with an earlier and less thorough way of following them up, moved 102 barriers by 4 kJ/mol (6%) on average, 13 of them by over 10, and by at most 26. Converging and vibrating the structures again in a triple-zeta basis on every atom moved 21 smaller cases' barriers by 1.2 kJ/mol (1.4%) on average, and by at most 4. The forces leave out the grid's response. Adding it, on a finer grid, moved 34 structures' free energies by 0.3 kJ/mol on average (0.4% of a typical barrier), and by at most 3.", "separate_reactants": {"about": "The zero of every level is the cluster alone at 1 mol/L, and the etchant together with its waters at 1 mol/L, each in the continuum.", "cluster": {"centre": "Si6", "centre's_charge": 2.04, "centre's_neighbours": [{"atoms": "Si6–O5", "group": "O(Si), which leaves", "length_ang": 1.609, "bond_order": 0.73, "charge": -1.03, "hydrogen_bonds_accepted": 0}, {"atoms": "Si6–O7", "group": "OH", "length_ang": 1.621, "bond_order": 0.78, "charge": -0.91, "hydrogen_bonds_accepted": 0, "angle_from_the_leaving_atom": 114}, {"atoms": "Si6–O8", "group": "OH", "length_ang": 1.618, "bond_order": 0.78, "charge": -0.91, "hydrogen_bonds_accepted": 0, "angle_from_the_leaving_atom": 109}, {"atoms": "Si6–F9", "group": "F", "length_ang": 1.608, "bond_order": 0.63, "charge": -0.58, "hydrogen_bonds_accepted": 0, "angle_from_the_leaving_atom": 106}], "highest_filled_eV": -11.588, "lowest_empty_eV": 0.46, "imaginary_modes_counted_as_real_per_cm": ["20i"]}, "etchant_with_its_waters": {"molecules": "OH⁻ + 3 H₂O", "highest_filled_eV": -9.85}}, "mechanism": "associative: the centre takes a new group, and the bond breaks afterwards", "lowest_path_found": [{"point": "the reactants' complex", "molecules": "Si₂H₄O₆F⁻ + 4 H₂O", "free_energy_at_25_C_kJ_per_mol": {"ωB97M-V": -36.3, "PBE0-D3(BJ)": -41.2, "r²SCAN-D4": -45.0, "LC-ωPBE-D3(BJ)": -30.4, "CCSD(T)": -32.8, "ωB97M-V in C-PCM": -43.3}, "energy_without_thermal_terms_by_ωB97M-V_kJ_per_mol": -128.7, "centre": "Si6", "centre's_charge": 1.93, "centre's_neighbours": [{"atoms": "Si6–O5", "group": "O(Si), which leaves", "length_ang": 1.647, "bond_order": 0.67, "charge": -1.03, "hydrogen_bonds_accepted": 0}, {"atoms": "Si6–O7", "group": "OH", "length_ang": 1.642, "bond_order": 0.74, "charge": -0.95, "hydrogen_bonds_accepted": 0, "angle_from_the_leaving_atom": 109}, {"atoms": "Si6–O8", "group": "O", "length_ang": 1.577, "bond_order": 0.99, "charge": -1.09, "hydrogen_bonds_accepted": 2, "angle_from_the_leaving_atom": 114}, {"atoms": "Si6–F9", "group": "F", "length_ang": 1.627, "bond_order": 0.59, "charge": -0.6, "hydrogen_bonds_accepted": 0, "angle_from_the_leaving_atom": 104}]}, {"point": "saddle 1", "what": "Between the two ends of its descents, Si6–O10 forms and H16 moves from O10 to O4.", "unstable_mode_per_cm": "607i", "that_mode_mostly_changes": ["O4–H16", "O10–H16"], "free_energy_at_25_C_kJ_per_mol": {"ωB97M-V": -6.8, "PBE0-D3(BJ)": -6.5, "r²SCAN-D4": -15.1, "LC-ωPBE-D3(BJ)": -1.2, "CCSD(T)": -0.1, "ωB97M-V in C-PCM": -12.6}, "energy_without_thermal_terms_by_ωB97M-V_kJ_per_mol": -98.9, "centre": "Si6", "centre's_charge": 1.92, "centre's_neighbours": [{"atoms": "Si6–O5", "group": "O(Si), which leaves", "length_ang": 1.661, "bond_order": 0.68, "charge": -1.04, "hydrogen_bonds_accepted": 0}, {"atoms": "Si6–O7", "group": "OH", "length_ang": 1.667, "bond_order": 0.72, "charge": -0.92, "hydrogen_bonds_accepted": 0, "angle_from_the_leaving_atom": 120}, {"atoms": "Si6–O8", "group": "OH", "length_ang": 1.668, "bond_order": 0.71, "charge": -0.91, "hydrogen_bonds_accepted": 1, "angle_from_the_leaving_atom": 118}, {"atoms": "Si6–F9", "group": "F", "length_ang": 1.687, "bond_order": 0.51, "charge": -0.65, "hydrogen_bonds_accepted": 0, "angle_from_the_leaving_atom": 93}, {"atoms": "Si6–O10", "group": "OH₂", "length_ang": 1.952, "bond_order": 0.39, "charge": -0.79, "hydrogen_bonds_accepted": 0, "angle_from_the_leaving_atom": 88}], "other_changing_bonds": [{"atoms": "O4–H16", "length_ang": 1.271, "bond_order": 0.36}, {"atoms": "O10–H16", "length_ang": 1.161, "bond_order": 0.47}]}, {"point": "intermediate 1", "what": "an adduct", "molecules": "Si₂H₆O₇F⁻ + 3 H₂O", "free_energy_at_25_C_kJ_per_mol": {"ωB97M-V": -40.2, "PBE0-D3(BJ)": -34.9, "r²SCAN-D4": -38.7, "LC-ωPBE-D3(BJ)": -34.0, "CCSD(T)": -38.2, "ωB97M-V in C-PCM": -49.9}, "energy_without_thermal_terms_by_ωB97M-V_kJ_per_mol": -132.4, "centre": "Si6", "centre's_charge": 1.91, "centre's_neighbours": [{"atoms": "Si6–O5", "group": "O(Si), which leaves", "length_ang": 1.717, "bond_order": 0.56, "charge": -1.05, "hydrogen_bonds_accepted": 0}, {"atoms": "Si6–O7", "group": "OH", "length_ang": 1.691, "bond_order": 0.67, "charge": -0.9, "hydrogen_bonds_accepted": 1, "angle_from_the_leaving_atom": 92}, {"atoms": "Si6–O8", "group": "OH", "length_ang": 1.689, "bond_order": 0.67, "charge": -0.88, "hydrogen_bonds_accepted": 1, "angle_from_the_leaving_atom": 90}, {"atoms": "Si6–F9", "group": "F", "length_ang": 1.763, "bond_order": 0.46, "charge": -0.67, "hydrogen_bonds_accepted": 0, "angle_from_the_leaving_atom": 179}, {"atoms": "Si6–O12", "group": "OH", "length_ang": 1.692, "bond_order": 0.66, "charge": -0.88, "hydrogen_bonds_accepted": 1, "angle_from_the_leaving_atom": 92}]}, {"point": "saddle 2", "what": "Between the two ends of its descents, Si6–O5 breaks.", "unstable_mode_per_cm": "124i", "that_mode_mostly_changes": ["O5–Si6"], "free_energy_at_25_C_kJ_per_mol": {"ωB97M-V": 0.9, "PBE0-D3(BJ)": 3.6, "r²SCAN-D4": -3.1, "LC-ωPBE-D3(BJ)": 9.8, "CCSD(T)": 6.0, "ωB97M-V in C-PCM": -5.6}, "energy_without_thermal_terms_by_ωB97M-V_kJ_per_mol": -93.0, "centre": "Si6", "centre's_charge": 1.94, "centre's_neighbours": [{"atoms": "Si6–O5", "group": "O(Si), which leaves", "length_ang": 2.351, "bond_order": 0.21, "charge": -1.07, "hydrogen_bonds_accepted": 1}, {"atoms": "Si6–O7", "group": "OH", "length_ang": 1.637, "bond_order": 0.76, "charge": -0.92, "hydrogen_bonds_accepted": 0, "angle_from_the_leaving_atom": 85}, {"atoms": "Si6–O8", "group": "OH", "length_ang": 1.661, "bond_order": 0.7, "charge": -0.9, "hydrogen_bonds_accepted": 1, "angle_from_the_leaving_atom": 78}, {"atoms": "Si6–F9", "group": "F", "length_ang": 1.645, "bond_order": 0.56, "charge": -0.63, "hydrogen_bonds_accepted": 0, "angle_from_the_leaving_atom": 174}, {"atoms": "Si6–O10", "group": "OH", "length_ang": 1.636, "bond_order": 0.77, "charge": -0.93, "hydrogen_bonds_accepted": 0, "angle_from_the_leaving_atom": 87}]}, {"point": "the products' complex", "molecules": "SiH₃O₄⁻ + SiH₃O₃F + 3 H₂O", "free_energy_at_25_C_kJ_per_mol": {"ωB97M-V": -20.6, "PBE0-D3(BJ)": -26.9, "r²SCAN-D4": -31.1, "LC-ωPBE-D3(BJ)": -14.8, "CCSD(T)": -16.9, "ωB97M-V in C-PCM": -26.8}, "energy_without_thermal_terms_by_ωB97M-V_kJ_per_mol": -111.1, "centre": "Si6", "centre's_charge": 1.98, "centre's_neighbours": [{"atoms": "Si6–O5", "group": "O(Si), which leaves", "length_ang": 3.526, "bond_order": 0, "charge": -1.07, "hydrogen_bonds_accepted": 2}, {"atoms": "Si6–O7", "group": "OH", "length_ang": 1.61, "bond_order": 0.82, "charge": -0.97, "hydrogen_bonds_accepted": 0}, {"atoms": "Si6–O8", "group": "OH", "length_ang": 1.624, "bond_order": 0.78, "charge": -0.94, "hydrogen_bonds_accepted": 0}, {"atoms": "Si6–F9", "group": "F", "length_ang": 1.614, "bond_order": 0.61, "charge": -0.6, "hydrogen_bonds_accepted": 0}, {"atoms": "Si6–O12", "group": "OH", "length_ang": 1.636, "bond_order": 0.74, "charge": -0.92, "hydrogen_bonds_accepted": 1}]}], "barrier": {"at_25_C_kJ_per_mol": {"ωB97M-V": 41.1, "CCSD(T)": 44.3, "ωB97M-V in C-PCM": 44.3}, "range_over_the_methods_kJ_per_mol": 3.7, "that_range_as_percent_of_ωB97M-V's_barrier": 9, "by_ωB97M-V_it_runs": "from intermediate 1 to saddle 2", "its_parts_by_ωB97M-V_kJ_per_mol": {"energy_in_a_vacuum": 17.6, "the_continuum": 21.9, "zero_point_energy": -1.0, "thermal_enthalpy": -2.0, "minus_T_times_entropy": 4.7}, "the_same_rise_by_the_structures'_B3LYP-D4_kJ_per_mol": 36.7}, "rates": [{"celsius": 25, "barrier_by_ωB97M-V_kJ_per_mol": 41.1, "log10_of_the_rate_per_second_with_1_mol_per_L_of_etchant": {"ωB97M-V": 5.6, "PBE0-D3(BJ)": 4.9, "r²SCAN-D4": 5.5, "LC-ωPBE-D3(BJ)": 5.1, "CCSD(T)": 5.0, "ωB97M-V in C-PCM": 5.0}, "log10_of_the_dilute_rate_constant_from_the_separate_reactants_by_ωB97M-V_L_per_mol_s": "so high that the reactants' meeting would limit it"}, {"celsius": 80, "barrier_by_ωB97M-V_kJ_per_mol": 41.9, "log10_of_the_rate_per_second_with_1_mol_per_L_of_etchant": {"ωB97M-V": 6.7, "PBE0-D3(BJ)": 6.2, "r²SCAN-D4": 6.6, "LC-ωPBE-D3(BJ)": 6.3, "CCSD(T)": 6.2, "ωB97M-V in C-PCM": 6.2}}], "net_reaction": {"about": "That bond's reaction with the neutral reagent, between separate molecules in the continuum with no explicit water, each at 1 mol/L but for water, which is pure. Against eight measured equilibria, ωB97M-V's net reactions are 28 kJ/mol (109%) too favourable for the four in which HF replaces a borate's OH, and 6 (47%) off on average for the rest.", "smiles": "O + O[Si](O)(O)O[Si](O)(O)F >> O[Si](O)(O)F + O[Si](O)(O)O", "free_energy_at_25_C_kJ_per_mol": {"ωB97M-V": 1.9, "PBE0-D3(BJ)": 2.2, "r²SCAN-D4": 1.5, "LC-ωPBE-D3(BJ)": 3.6, "CCSD(T)": 3.9, "ωB97M-V in C-PCM": 2.9}, "energy_without_thermal_terms_by_ωB97M-V_kJ_per_mol": 19.5}, "starts_in_the_search": 10907, "series": ["Si–OSi(OH)₃, with OH or F on the centre, in which what changes is the number of F groups on the centre", "M(OH)₂F–OM(OH)₃, in which what changes is the element M", "Si(OH)₂F–OSi(OH)₃ with each etchant"], "structures_ang": {"the separate cluster": ["O -1.373 -2.008 1.056", "Si -1.193 -0.834 -0.059", "O -0.459 -1.336 -1.431", "O -2.723 -0.322 -0.278", "O -0.245 0.373 0.488", "Si 1.176 1.127 0.499", "O 1.483 1.993 -0.837", "O 2.341 0.025 0.709", "F 1.125 2.130 1.755", "H -0.593 -2.498 1.358", "H -0.848 -2.066 -1.935", "H -2.898 0.391 -0.910", "H 0.929 2.752 -1.075", "H 3.277 0.275 0.660"], "the reactants' complex": ["O 0.398 -3.183 1.679", "Si 0.338 -1.950 0.604", "O 0.612 -2.557 -0.886", "O 1.520 -0.890 0.991", "O -1.115 -1.218 0.668", "Si -1.938 0.172 0.348", "O -2.145 0.294 -1.276", "O -1.340 1.439 1.071", "F -3.444 -0.145 0.876", "O 1.887 0.968 -1.187", "O 0.727 1.033 2.622", "O 0.127 -0.479 -2.600", "O 0.261 3.003 -0.319", "H -0.226 -3.917 1.580", "H 0.453 -1.932 -1.636", "H 1.294 -0.195 1.680", "H -1.372 0.052 -1.844", "H -0.400 2.439 0.191", "H 1.338 1.736 -0.886", "H -0.116 1.216 2.095", "H 0.430 0.721 3.490", "H 0.234 -0.470 -3.563", "H 0.829 0.122 -2.224", "H 1.892 0.356 -0.423", "H -0.243 3.384 -1.053"], "saddle 1": ["O 0.326 -3.333 -1.675", "Si 0.389 -1.973 -0.748", "O 1.574 -2.347 0.327", "O -1.016 -1.553 -0.075", "O 0.862 -0.694 -1.671", "Si 0.642 0.952 -1.663", "O 0.024 1.704 -3.016", "O 0.929 1.772 -0.239", "F 2.215 1.254 -2.195", "O -1.201 0.623 -1.112", "O -0.860 -0.458 2.356", "O 1.860 -0.032 1.812", "O -1.316 2.034 1.348", "H -0.384 -3.392 -2.331", "H 1.814 -1.588 0.913", "H -1.236 -0.407 -0.577", "H -0.943 1.685 -3.053", "H 0.161 1.939 0.353", "H -1.570 1.274 -0.488", "H -0.975 -0.970 1.504", "H -1.331 -0.952 3.043", "H 0.966 -0.140 2.206", "H 1.722 0.648 1.120", "H -1.407 2.754 1.990", "H -1.243 1.198 1.871"], "intermediate 1": ["O -1.367 -0.889 -2.236", "Si -1.348 0.356 -1.162", "O -1.258 1.789 -1.979", "O -2.782 0.336 -0.376", "O -0.091 0.230 -0.163", "Si 1.390 1.006 0.226", "O 0.830 2.494 -0.351", "O 1.194 0.577 1.848", "F 2.912 1.786 0.653", "O -0.346 -1.532 2.589", "O 1.226 -1.455 -2.859", "O 2.251 -0.016 -0.812", "O -2.899 -1.454 1.644", "H -0.467 -1.163 -2.547", "H -0.558 2.350 -1.579", "H -1.985 -1.464 2.030", "H 1.485 3.205 -0.306", "H 1.935 0.835 2.415", "H -3.473 -1.142 2.360", "H 1.643 -0.961 -2.105", "H 1.449 -2.385 -2.704", "H 0.211 -0.750 2.340", "H 3.202 0.166 -0.836", "H -2.874 -0.328 0.358", "H -0.281 -1.594 3.553"], "saddle 2": ["O 0.169 -2.651 -0.711", "Si -0.241 -1.073 -0.903", "O -1.881 -0.860 -0.620", "O 0.051 -0.810 -2.500", "O 0.468 -0.066 0.108", "Si -0.139 2.152 0.598", "O 0.413 1.820 2.103", "O 0.967 2.356 -0.624", "F -0.436 3.751 0.839", "O -1.670 1.727 0.209", "O -0.183 1.854 -3.192", "O 0.412 -3.393 1.914", "O 1.363 -0.850 2.369", "H 0.213 -2.984 0.220", "H -2.513 -1.194 -1.273", "H -0.061 0.122 -2.809", "H 0.729 0.917 2.310", "H 1.395 1.497 -0.794", "H -1.857 0.797 -0.053", "H -1.110 2.135 -3.222", "H 0.167 2.234 -2.359", "H 0.760 -2.521 2.226", "H -0.438 -3.503 2.367", "H 2.332 -0.833 2.383", "H 1.092 -0.625 1.414"], "the products' complex": ["O -0.724 -2.471 -0.268", "Si -1.526 -1.194 -1.010", "O -2.909 -1.751 -1.723", "O -0.578 -0.665 -2.251", "O -1.856 -0.134 0.119", "Si 0.901 -0.408 2.300", "O -0.696 -0.209 2.354", "O 1.790 0.949 2.231", "F 1.336 -1.058 3.712", "O 1.368 2.352 -0.026", "O -1.293 2.403 -0.242", "O 1.353 -1.424 1.100", "O 1.929 -0.014 -1.356", "H -0.457 -3.213 -0.832", "H -2.822 -2.258 -2.544", "H 0.346 -0.409 -1.997", "H -1.205 -0.186 1.445", "H 1.677 1.528 1.429", "H -1.541 1.429 -0.146", "H -1.603 2.660 -1.123", "H 0.378 2.451 -0.135", "H 1.749 3.236 -0.140", "H 0.633 -1.940 0.653", "H 1.934 -0.570 -0.551", "H 1.815 0.896 -0.998"]}, "run_times": ["search by a learned potential (OrbMol-v2) plus a model of solvation (25 atoms): 870 s on 32 vCPUs (AMD EPYC).", "convergence of saddles, with the descents to their ends, by B3LYP-D4 in C-PCM water, in PySCF, 2 runs (25 atoms): 522 to 561 s each on 8 vCPUs (AMD EPYC).", "relaxation of the lowest candidates by B3LYP-D4 in C-PCM water, in PySCF, 4 runs (14 to 25 atoms): 283 to 535 s each on 8 vCPUs (AMD EPYC, Intel Xeon).", "vibrations by B3LYP-D4 in C-PCM water, in PySCF, 6 runs (14 to 25 atoms): 184 to 1,677 s each on 16 vCPUs (AMD EPYC, Intel Xeon).", "search by a learned potential (OrbMol-v2) plus a model of solvation, 2 runs (11 to 14 atoms): 110 to 298 s each on 16 vCPUs (AMD EPYC, Intel Xeon).", "relaxation of the lowest candidates by B3LYP-D4 in C-PCM water, in PySCF, 4 runs (3 to 11 atoms): 17 to 108 s each on 4 vCPUs (AMD EPYC).", "vibrations by B3LYP-D4 in C-PCM water, in PySCF, 4 runs (3 to 11 atoms): 7 to 101 s each on 4 vCPUs (AMD EPYC).", "search by a learned potential (OrbMol-v2) plus a model of solvation, 3 runs (3 to 9 atoms): 10 to 208 s each on 4 vCPUs (AMD EPYC).", "def2-TZVPD single points in PySCF, in four functionals in SMD water, and in ωB97M-V also in C-PCM and a vacuum, 10 runs (3 to 25 atoms): 18 to 965 s each on 4 vCPUs (AMD EPYC, Intel Xeon)."]}